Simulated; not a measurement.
{"formula": "Nb4Ir5Zn", "space_group": "P4/mmm", "property": "Mössbauer parameters", "of": {"nucleus": "193Ir"}, "method": {"name": "r²SCAN", "program": "dft", "known_error": "These runs use's own PAW data, which differ from the ground state's."}, "notes": ["Spin–orbit coupling is left out, which can move the gradients at and beside Ir. In our tests it moved some heavy elements' by next to nothing, and Bi's in Bi₂Se₃ by over half."], "caution": "Some of these results are doubtful; see the notes after them.", "values": {"sites": {"Ir1": {"isomer_shift_mm_per_s": 1.11, "quadrupole_splitting_mm_per_s": 0.64, "Vzz_1e21_V_per_m2": 4.15, "asymmetry": 0, "Vzz_axis": "along c"}, "Ir2": {"isomer_shift_mm_per_s": 1.1, "quadrupole_splitting_mm_per_s": 1.31, "Vzz_1e21_V_per_m2": 8.52, "asymmetry": 0, "Vzz_axis": "along c"}, "Ir3": {"isomer_shift_mm_per_s": 0.41, "quadrupole_splitting_mm_per_s": 1.61, "Vzz_1e21_V_per_m2": 10.4, "asymmetry": 0, "Vzz_axis": "along c"}}, "mean_isomer_shift_mm_per_s": 0.82}, "structure": {"cell": {"a": 2.884, "c": 18.533}, "sites": [["Nb", "2g", 0, 0, 0.1033], ["Nb", "2g", 0, 0, 0.311], ["Ir", "1c", 0.5, 0.5, 0], ["Ir", "2h", 0.5, 0.5, 0.207], ["Ir", "2h", 0.5, 0.5, 0.4097], ["Zn", "1b", 0, 0, 0.5]], "relaxed_in": "r²SCAN", "starting_structure": "a calculated one from the Alexandria database"}, "ground_state": {"method": "r²SCAN", "program": "dft", "energy_above_hull_meV_per_atom": 47, "magnetic_order": "none"}, "notes_on_the_results": {"notes": ["The parameters are for atoms at rest. Velocities are for the γ ray of 73 keV. The splitting has the sign of eQVzz, for the ground level's tabulated quadrupole moment Q of +751 mb (Stone, IAEA, INDC(NDS)-0833, 2021). A site's number counts its element's sites in the structure's order.", "At Ir3, a coarser mesh of k-points changes the quadrupole splitting by 0.08 mm/s.", "By Löwdin's projections in the DFT code, Ir1's d orbitals hold 7.90 electrons, and dxy + dx²−y² − (dxz + dyz)/2 − dz² is 0.00, with z along the axis of Vzz; Ir2's d orbitals hold 7.92 electrons, and dxy + dx²−y² − (dxz + dyz)/2 − dz² is −0.03, with z along the axis of Vzz; Ir3's d orbitals hold 8.13 electrons, and dxy + dx²−y² − (dxz + dyz)/2 − dz² is −0.02, with z along the axis of Vzz. These counts move charge from anions to cations, so they compare only between sites with like neighbours, and to about 0.03 electron. A positive imbalance makes Vzz more positive, but uneven p orbitals, which aren't counted, often outweigh it.", "The isomer shift is against Ir metal, from the density at the nucleus by a straight line that is fitted to the measured shifts of 7 sites. So few sites make the known error itself unsure, and five of them are complex ions, which we calculated in salts of our own choice."]}, "run_times": {"this_property": ["r²SCAN single point with electric field gradients (10 atoms, 2,400 k-points): 1.9 min on 4 vCPUs (Intel Xeon).", "r²SCAN single point with electric field gradients on a coarser k-mesh as a check (10 atoms, 1,296 k-points): 34 s on 4 vCPUs (Intel Xeon).", "r²SCAN single point (10 atoms, 576 k-points): 35 s on 4 vCPUs (AMD EPYC).", "Together these used 12 vCPU-minutes."]}}